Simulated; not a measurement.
{"formula": "KSrBiCl6", "space_group": "P-31c", "property": "refractive index and optical absorption", "method": {"name": "r²SCAN with spin–orbit coupling, by independent particles, with the shift that would give HSE06's gap without the coupling, and without excitons, local fields or phonons", "program": "dft", "known_error": "In our tests it missed 15 measured gaps of compounds of Tl, Pb or Bi by 0.4 eV on average, mostly too low, and eight refractive indices were 4% too high."}, "notes": ["Each transition is smeared by 0.1 eV, which limits how well an onset is placed.", "The remaining notes are on the crystal's structure and ground state.", "Without spin–orbit coupling, the gap in r²SCAN+rVV10 of a compound of Pb, Bi or Po can be far wider than the real one, as it is in PbTe and Bi₂Te₃.", "With spin–orbit coupling a gap in r²SCAN+rVV10 is usually too narrow, so it needn't be nearer the real one than the gap without."], "values": {"refractive_index_at_long_wavelengths": 1.8, "electronic_permittivity": 3.24, "refractive_index_at_589_nm": 1.86, "refractive_index_at_589_nm_by_polarisation": {"across c": 1.87, "along c": 1.84}, "birefringence_at_long_wavelengths": 0.031, "birefringence_at_589_nm": 0.034, "abbe_number": 17, "onset_of_direct_absorption_at_1_per_μm_eV": 4.09, "onset_above_band_gap_eV": 0.0, "onset_of_direct_absorption_at_10_per_μm_eV": 4.09, "direct_absorption_at_589_nm_per_μm": 0, "efficiency_of_an_ideal_solar_cell_0.5_μm_thick_by_direct_absorption_percent": 0.0}, "structure": {"cell": {"a": 7.329, "c": 12.602}, "sites": [["K", "2b", 0, 0, 0], ["Sr", "2c", "1/3", "2/3", 0.25], ["Bi", "2d", "2/3", "1/3", 0.25], ["Cl", "12i", 0.0174, 0.37, 0.6284]], "relaxed_in": "r²SCAN+rVV10", "starting_structure": "a calculated one from the Alexandria database"}, "ground_state": {"method": "r²SCAN+rVV10", "program": "dft", "energy_above_hull_meV_per_atom": 49, "magnetic_order": "none"}, "notes_on_the_results": {"notes": ["Every transition is moved up by 0.53 eV, which without the coupling would make the least direct gap 5.30 eV, as in HSE06. The coupling narrows r²SCAN's least direct gap by 1.21 eV, to 3.55 eV, which the shift makes 4.09 eV. It narrows r²SCAN's band gap by 1.19 eV, and the same change turns the 5.27 eV in HSE06 into 4.09 eV.", "Up to 11 eV, the mean ε₂, smoothed by 0.1 eV, has peaks of 3.9 at 5.5 eV, 4.6 at 6.0 eV, 5.2 at 7.4 eV and 2.6 at 8.8 eV.", "Without the coupling, by the same functional and shift, absorption would reach 1 per μm at 5.30 eV, which is 0.03 eV above its band gap of 5.27 eV; the index at 589 nm would be 1.82; the Abbe number would be 24.6; a film's efficiency would be 0.0%."]}, "run_times": {"this_property": ["r²SCAN single point, 2 runs (18 atoms): 22 s (32 k-points) and 26 s (75 k-points) on 4 vCPUs (Intel Xeon).", "r²SCAN single point with band energies (18 atoms, 32 k-points, bands at 25 k-points): 6 s on 16 vCPUs (AMD EPYC).", "r²SCAN single point with band energies (18 atoms, 32 k-points, bands at 15 k-points): 29 s on 4 vCPUs (Intel Xeon).", "HSE06 single point with band energies (18 atoms, 12 k-points, bands at 4 k-points): 24 s on 16 vCPUs (AMD EPYC).", "r²SCAN+SOC single point with band energies (18 atoms, 32 k-points, with a search for the band edges over many further k-points): 9 s on 16 vCPUs (AMD EPYC).", "r²SCAN+SOC single point with independent-particle optics (18 atoms, 48 k-points, 1,296-point k-mesh for the optics, 374 bands): 8.8 min on 16 vCPUs (AMD EPYC).", "r²SCAN single point with independent-particle optics (18 atoms, 48 k-points, 1,296-point k-mesh for the optics, 187 bands): 1.9 min on 16 vCPUs (Intel Xeon).", "r²SCAN single point with independent-particle optics (18 atoms, 48 k-points, 187 bands, k·p interpolation between the k-points): 2.5 min on 4 vCPUs (Intel Xeon).", "Together these used 3.3 vCPU-hours."]}}